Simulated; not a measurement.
{"formula": "SrRuO3", "space_group": "R-3c", "property": "relaxed structure and formation energy", "method": {"name": "r²SCAN", "program": "dft", "known_error": "On oxides and halides in our tests, it missed measured formation enthalpies by 0.07 eV per atom and volumes by 1% on average. Its competing phases and elements may have used any of our builds. Put on one zero, their energies agreed within 0.13 meV per atom in nine of ten, but about one magnetic run in fifty ended in another state."}, "notes": ["A learned potential took the relaxation's first steps, and DFT finished it. No distortion of lower symmetry was looked for, except any that an order of spins or orbitals brings, so the crystal may be unstable against one.", "The hull is built from a list of measured and predicted phases of these elements, in the same method. Most of those were relaxed by a learned potential and then loosely by DFT, which in a few left the potential's cell as it was.", "In our tests the cohesive energies of 22 transition metals missed by 0.4 eV per atom on average, and a compound carries its elements' errors in proportion.", "The states at the Fermi level are averaged over about 0.1 eV.", "The formation energy is relative to fcc Sr (ferromagnetic in r²SCAN, unlike the real metal; the moments lower that metal by about 8 meV per Sr atom), hcp Ru and O₂ molecules.", "Without a U, r²SCAN can turn an insulating oxide or halide with moments into a metal.", "The calculation leaves out spin–orbit coupling, which is strong on Ru, and can change or remove the moments, and with them the order and any gap.", "r²SCAN can give a metal moments that are too large, or that the real one lacks, and can choose the wrong order."], "caution": "Some of these results are doubtful; see the notes after them.", "values": {"formation_energy_eV_per_atom": -2.049, "energy_above_hull_meV_per_atom": 0, "cohesive_energy_eV_per_atom": 5.37, "band_gap_eV": 0.0, "states_at_fermi_level_per_eV_per_atom": 0.23, "unenhanced_sommerfeld_coefficient_mJ_per_K2_per_mol_of_atoms": 0.53, "density_g_per_cm3": 6.48, "volume_Å3_per_atom": 12.13, "magnetic_order": "ferromagnetic", "kind_of_order_is_decided_in_this_method": true, "net_moment_μB_per_formula_unit": 2.0, "dimensions_of_bonding": 3, "is_polar": false, "nearest_neighbours_Å": {"Ru–O": 1.99, "Sr–O": 2.5}, "neighbours": {"Sr": "12 O (3 at 2.50, 6 at 2.77 and 3 at 3.10 Å) [distorted SrO₁₂ cuboctahedron]", "Ru": "6 O at 1.99 Å [RuO₆ octahedron]", "O": "2 Ru at 1.99 Å (163° apart) and 4 Sr (1 at 2.50, 2 at 2.77 and 1 at 3.10 Å)"}, "shortest_distances_of_other_pairs_Å": {"Sr–Ru": 3.35, "Sr–Sr": 3.93, "Ru–Ru": 3.93}, "lowest_mixture_of_other_formulas": [{"formula": "Sr4Ru3O10", "space_group": "Cmce", "share_of_atoms": 0.85, "formation_energy_eV_per_atom": -2.18, "structure_is_from": "the Materials Project"}, {"formula": "RuO2", "space_group": "P4_2/mnm", "share_of_atoms": 0.15, "formation_energy_eV_per_atom": -1.193, "structure_is_from": "the Materials Project"}], "energy_above_that_mixture_meV_per_atom": -17}, "measured": ["Measured on SrRuO3 (Pnma): Sommerfeld coefficient 6 mJ/(K² mol of atoms) (from 1 to 7 K, by relaxation calorimetry, on a polycrystal).", "Measured on SrRuO3 (Pnma): Sommerfeld coefficient 6.6 mJ/(K²·mol of atoms).", "Measured on SrRuO3 (phase not stated): band gap 0 eV (metallic, no gap).", "Measured on SrRuO3 (Pnma): band gap 0 eV (a metal, no gap).", "Measured on SrRuO3 (orthorhombic, Pnma): density 6.484 g/cm³.", "Measured on SrRuO3 (orthorhombic perovskite, Pnma): density 6518 kg/m³, or 6.518 g/cm³.", "Measured on SrRuO3 (orthorhombic): saturation moment per atom 0.28 μB (low temperature).", "Measured on SrRuO3 (Pnma): saturation moment per atom 0.32 μB.", "Measured on SrRuO3 (orthorhombic perovskite, Pnma): saturation moment per atom 0.28 μB.", "Measured on SrRuO3 (Pnma): volume 12.08 Å³/atom (diffraction)."], "structure": {"cell": {"a": 5.598, "c": 13.414}, "sites": [["Sr", "6a", 0, 0, 0.25], ["Ru", "6b", 0, 0, 0], ["O", "18e", 0.447, 0, 0.25]], "relaxed_in": "r²SCAN", "before_relaxation": {"source": "a calculated one from the Open Quantum Materials Database", "space_group": "R-3c", "cell": {"a": 5.629, "c": 13.424}, "sites": [["Sr", "6a", 0, 0, 0.25], ["Ru", "6b", 0, 0, 0], ["O", "18e", 0.4397, 0, 0.25]]}}, "notes_on_the_results": {"notes": ["Through its 12 O, Sr shares faces with 6 Sr and 8 Ru, and corners with 12 Sr. Through its 6 O, Ru shares faces with 8 Sr, and corners with 6 Ru (Ru–O–Ru 163°).", "Another structure of this formula, one from the Materials Project in space group Pnma, lies 2 meV per atom below the crystal, which counts as a tie, and has nearly the same volume.", "The Ru ions lie on a symmetry axis and, by a rough count from the net moment, may have their d level partly filled, and no run started from a Jahn–Teller distortion that alternates from ion to ion. So r²SCAN could have missed a gap that needs such a distortion, or an order of the orbitals or charges.", "Its electrons could fill whole bands, but these overlap the next by at least 1.67 eV."]}, "run_times": {"relaxation_and_ground_state": ["The learned potential PET-MAD, first guess at the structure, which DFT may not use (10 atoms): 14 s on 4 vCPUs (Intel Xeon).", "r²SCAN single point, 5 runs: from 4 s (10 atoms, 6×6×6 k-mesh, light settings) to 12 s (10 atoms, 8×8×8 k-mesh, spin-polarised, light settings) on 4 vCPUs (AMD EPYC), summing to 40 s.", "r²SCAN single point, 7 runs (spin-polarised): from 8 s (20 atoms, 108 k-points, light settings) to 34 s (40 atoms, 196 k-points) on 16 vCPUs (AMD EPYC), summing to 2.0 min.", "r²SCAN relaxation, 4 runs (spin-polarised): from 9 s (10 atoms, 7×7×7 k-mesh, 5 steps) to 70 s (40 atoms, 196 k-points, 4 steps) on 16 vCPUs (AMD EPYC), summing to 2.8 min.", "r²SCAN single point (10 atoms, 6×6×6 k-mesh, spin-polarised, light settings): 10 s on 4 vCPUs (AMD EPYC).", "r²SCAN single point with band energies, 2 runs (10 atoms, 9×9×9 k-mesh, spin-polarised): 9 s (bands at 8 k-points) and 15 s (bands at 189 k-points) on 16 vCPUs (AMD EPYC).", "Together these used 87 vCPU-minutes."]}}